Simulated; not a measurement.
{"formula": "ScHfRh", "space_group": "P4/nmm", "property": "a calculation that gave no result", "of": {"calculation": "magnetocrystalline anisotropy", "settings": {"functional": "r2SCAN", "self-consistent": false}}, "method": {"name": "magnetocrystalline anisotropy, for the crystal as relaxed in r²SCAN", "program": "dft"}, "notes": ["The remaining notes are on the crystal's structure and ground state.", "r²SCAN can give a metal moments that are too large, or that the real one lacks, and can choose the wrong order."], "structure": {"origin_choice": 2, "cell": {"a": 3.251, "c": 10.724}, "sites": [["Sc", "2c", 0.25, 0.25, 0.1053], ["Hf", "2c", 0.25, 0.25, 0.4053], ["Rh", "2c", 0.25, 0.25, 0.7456]], "relaxed_in": "r²SCAN", "starting_structure": "a calculated one from the Alexandria database"}, "ground_state": {"method": "r²SCAN", "program": "dft", "energy_above_hull_meV_per_atom": 61, "magnetic_order": "ferromagnetic"}, "notes_on_the_results": {"notes": ["The anisotropy is not settled, since the spins' response to spin–orbit coupling could not be solved."]}, "run_times": {"this_calculation": ["r²SCAN single point with force-theorem magnetic anisotropy, stopped by an error (6 atoms, 432 k-points, spin-polarised): 14 s on 16 vCPUs (AMD EPYC)."]}}